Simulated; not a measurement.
{"formula": "MnSn2S4", "space_group": "Imma", "property": "Bader charges", "method": {"name": "r²SCAN, with Bader's analysis of the density", "program": "our DFT code", "known_error": "In our tests on over 100 crystals, our DFT code's and VASP's mean charges of an element differed by 0.01 e in the median, and by about 0.3 e at most, in perchlorates, where our DFT code's match a calculation with all the electrons."}, "notes": ["Sites are numbered by element in the order of the structure's list, and are given only where an element's atoms differ by 0.05 e or more.", "A Bader charge is not an oxidation state: in a salt it's usually smaller, and in an alloy it also counts how the atoms share the space.", "Our own script averages the atoms' charges, and gives any maximum of the density on a bond between two like atoms of a non-metal or metalloid to those atoms.", "Electrons between the atoms, as in an electride, count as an atom's unless the density has a maximum there.", "The values leave out spin–orbit coupling.", "The remaining notes are on the crystal's structure and ground state.", "Without a U, r²SCAN can turn an insulating sulfide or selenide with moments into a metal, as r²SCAN did GaV₄S₈ in our tests, though most such metals had no gap in HSE06 either.", "r²SCAN can give a metal moments that are too large, or that the real one lacks, and can choose the wrong order."], "structure": {"cell": {"a": 7.44, "b": 8.644, "c": 9.772}, "sites": [["Mn", "4c", 0.25, 0.25, 0.25], ["Sn", "4a", 0, 0, 0], ["Sn", "4e", 0, 0.25, 0.6846], ["S", "8h", 0, 0.0585, 0.2609], ["S", "8i", 0.2274, 0.25, -0.0144]], "relaxed_in": "r²SCAN", "starting_structure": "a calculated one from the Alexandria database"}, "values": {"mean_charges_e": {"Mn": 1.29, "Sn": 1.29, "S": -0.97}, "charges_of_unlike_sites_e": {"Sn1": 1.44, "Sn2": 1.15}, "mean_basin_volumes_Å3": {"Mn": 10.9, "Sn": 19.9, "S": 26.6}}, "ground_state": {"method": "r²SCAN", "program": "our DFT code", "energy_above_hull_meV_per_atom": 112, "magnetic_order": "ferromagnetic"}, "run_times": {"this_property": ["Our DFT code, r²SCAN single point with Bader charges (14 atoms, 384 k-points, spin-polarised): 46 s on 16 vCPUs (AMD EPYC)."]}}